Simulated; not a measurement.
{"reaction": "Fe(dmap)3 → Fe(dmap)2 + dmap", "what": "Loss of dmap from tris(1-dimethylamino-2-propoxo)iron as a radical, in the gas", "ligands": {"dmap": "1-dimethylamino-2-propoxo"}, "about": "Each species is calculated as one uncharged molecule in vacuum, in its lowest form found, whatever its form in a real solid, liquid or vapour. Molecules are chosen to fill series, and some have never been made.", "series": ["Loss of dmap from M(dmap)3 as a radical, in the gas", "Loss of X from FeX3 as a radical, in the gas"], "method": {"program": "The DFT code, in Gaussian basis sets, with all electrons and scalar relativity (X2C).", "structures": "Shapes, conformers and spins were searched with the learned potential OrbMol-v2. The lowest few of each spin were then relaxed in PBE0-D3(BJ), which also gave the harmonic vibrations. That used x2c-TZVPPall on C and H, and the energies' basis on other atoms.", "energies": "Single points on those structures, each with a search for lower electronic states, in x2c-TZVPPall (quadruple zeta from K on) with added diffuse functions, and with no counterpoise correction. Open shells are unrestricted, and so is a singlet where that lowers it. Each species has the spin that is lowest in ωB97M-V, which is the main method. ωB97M(2) is a double hybrid. Its second-order term can fail badly for a partly filled d shell, above all in the first row.", "thermal_terms": "An ideal gas at 1 bar, of rigid rotors with PBE0-D3(BJ)'s unscaled harmonic vibrations. The entropy of modes under about 100 cm⁻¹ is damped by Grimme's formula. Only one conformer counts, so entropies and free energies of floppy molecules are rough. All the methods share these terms, and the spin–orbit shift.", "charges_and_bond_orders": "Intrinsic charges and spin populations come from the DFT code's own form of intrinsic atomic orbitals, and bond orders are Wiberg–Mayer indices in similar orbitals.", "spin_orbit_coupling": "Only degenerate radicals' first-order lowering is counted, from their PBE0 orbitals, or for a free atom from the DFT code's built-in PBE atom."}, "check_against_measurements": "This reaction counts as unchecked, as the check had too few cases like it. On 30 measured transition metals' bond enthalpies (nearly all to F, Cl or methyl, and none of them to Zr or Hf), ωB97M-V is off by a mean of 18 kJ/mol (4.8%), and passes the marks that were set beforehand.", "check_of_the_search": "Of 139 random reactions that were searched again, with 2.5 times the effort and other random starts, 0 of 263 species and 2 of 32 saddles came out over 4 kJ/mol lower. The largest fall in a barrier was 41 kJ/mol (13%). The reaction enthalpies moved by a mean of 0.1 kJ/mol (0.04%). That leaves out 1 whose repeat hadn't ended.", "doubts": ["Some of these results are doubtful; see the notes after them."], "products_less_reactants": {"enthalpy_at_298_K_kJ_per_mol": {"ωB97M-V": 256.4, "PBE0-D3(BJ)": 245.2, "r²SCAN-D4": 264.5, "ωB97M(2)": 265.3}, "agreement": "The 4 values agree on its sign. They span 20 kJ/mol, or 8% of ωB97M-V's.", "its_parts_kJ_per_mol": {"ωB97M-V electronic energy": 269.0, "spin–orbit shift": 0.0, "PBE0-D3(BJ) zero-point energy": -14.2, "heating to 298 K": 1.6}, "PBE0-D3(BJ)_entropy_at_298_K_J_per_mol_K": 222, "ωB97M-V_Gibbs_energy_at_1_bar_kJ_per_mol": {"298 K": 190, "500 K": 144, "700 K": 97}, "D3(BJ)_dispersion's_part_of_PBE0's_value_kJ_per_mol": 33.8}, "the_broken_bond_in_PBE0-D3(BJ)": {"ligand": "dmap", "binds": "by 1 of its 2 possible donor atoms", "distances_Å": {"Fe–O": 1.831, "Fe–N": 3.712}, "sum_of_those_bonds'_orders": 0.61, "relaxed_force_constant_N_per_m": 278, "ligand's_intrinsic_charge_e": -0.61, "ligand's_Bader_charge_e": -0.65, "electronic_energy_to_part_the_unrelaxed_fragments_kJ_per_mol": 352, "their_relaxation_afterwards_kJ_per_mol": {"the rest": -63, "the ligand": -30}}, "ceilings_on_the_rate": {"method": "A rough ceiling, as no path was searched: the equilibrium constant, times the rate at which the two products would rejoin if every collision of hard spheres 5 Å across did so, and at most kT/h. A barrier to rejoining, a change of spin or the need to line up makes the real rate lower, perhaps by powers of ten. It's the forward rate alone, in the high-pressure limit, so a small molecule at a reactor's pressure can be far slower, and a surface far faster. The rates aren't checked against measurements, and an error of 10 kJ/mol changes one 8-fold at 300 °C. The methods share their entropies, whose error can be tenfold too, and isn't in the spread.", "200 °C": {"log10_of_the_rate_per_s": {"ωB97M-V": -6.9, "PBE0-D3(BJ)": -5.6, "r²SCAN-D4": -7.8, "ωB97M(2)": -7.9}, "spread_across_methods_in_powers_of_ten": 2.2, "in_ωB97M-V": {"set_by": "the products' parting", "ΔH_kJ_per_mol": 255, "log10_of_the_prefactor_of_exp(−ΔH/RT)_per_s": 21.3}}, "300 °C": {"log10_of_the_rate_per_s": {"ωB97M-V": -1.9, "PBE0-D3(BJ)": -0.9, "r²SCAN-D4": -2.7, "ωB97M(2)": -2.7}, "spread_across_methods_in_powers_of_ten": 1.8, "in_ωB97M-V": {"set_by": "the products' parting", "ΔH_kJ_per_mol": 254, "log10_of_the_prefactor_of_exp(−ΔH/RT)_per_s": 21.2}}, "400 °C": {"log10_of_the_rate_per_s": {"ωB97M-V": 1.5, "PBE0-D3(BJ)": 2.4, "r²SCAN-D4": 0.9, "ωB97M(2)": 0.9}, "spread_across_methods_in_powers_of_ten": 1.6, "in_ωB97M-V": {"set_by": "the products' parting", "ΔH_kJ_per_mol": 253, "log10_of_the_prefactor_of_exp(−ΔH/RT)_per_s": 21.2}}}, "species": [{"species": "Fe(dmap)3", "name": "tris(1-dimethylamino-2-propoxo)iron", "formula": "C15H36FeN3O3", "spin": "sextet", "⟨S²⟩_in_ωB97M-V": 8.76, "spins_tried": ["doublet", "quartet", "sextet"], "electronic_energies_of_other_low_spins_over_this_one_kJ_per_mol": {"quartet": {"ωB97M-V": 50.6, "PBE0-D3(BJ)": 61.6, "r²SCAN-D4": 50.2, "ωB97M(2)": 20.0}}, "starts_relaxed": {"by the learned potential": 90, "by DFT, until clearly higher": 10}, "in_PBE0-D3(BJ)": {"bonds_to_the_centre": [{"ligand": "dmap", "count": 1, "binds": "by 2 of its 2 possible donor atoms", "distances_Å": {"Fe–O": 1.88, "Fe–N": 2.238}, "sum_of_those_bonds'_orders": 0.75, "ligand's_intrinsic_charge_e": -0.55}, {"ligand": "dmap", "count": 1, "binds": "by 1 of its 2 possible donor atoms", "distances_Å": {"Fe–O": 1.831, "Fe–N": 3.712}, "sum_of_those_bonds'_orders": 0.61, "relaxed_force_constant_N_per_m": 278, "ligand's_intrinsic_charge_e": -0.61}, {"ligand": "dmap", "count": 1, "binds": "by 2 of its 2 possible donor atoms", "distances_Å": {"Fe–O": 1.875, "Fe–N": 2.268}, "sum_of_those_bonds'_orders": 0.74, "ligand's_intrinsic_charge_e": -0.54}], "angles_degrees": {"N–Fe–N": [160], "N–Fe–O": [80, 81, 87, 92, 98, 101], "O–Fe–O": [117, 119, 123]}, "centre's_charge_e": {"intrinsic": 1.71, "Bader": 1.81}, "centre's_intrinsic_spin_population": 4.14, "dipole_moment_D": 0.91, "highest_filled_level_eV": -6.07, "orbital_gap_eV": 4.74, "zero_point_energy_kJ_per_mol": 1359.7, "entropy_at_298_K_J_per_mol_K": 752, "strongest_harmonic_infrared_bands_[cm⁻¹,km/mol]": [[610, 236], [1126, 182], [1180, 350], [2940, 197], [3002, 380]], "atoms_Å": "Fe 0.000 0.000 0.000; O 0.433 -1.751 -0.531; C -0.479 -2.505 -1.253; C -0.448 -3.960 -0.822; C -1.873 -1.922 -1.059; N -1.840 -0.463 -1.188; C -3.067 0.129 -0.668; C -1.632 -0.046 -2.571; H -0.228 -2.470 -2.327; H 0.551 -4.370 -0.971; H -0.696 -4.040 0.240; H -1.158 -4.563 -1.393; H -2.603 -2.357 -1.757; H -2.200 -2.144 -0.039; H -3.165 -0.118 0.387; H -2.996 1.211 -0.770; H -3.941 -0.237 -1.222; H -0.680 -0.421 -2.941; H -1.604 1.041 -2.601; H -2.442 -0.416 -3.214; O 0.718 1.369 -0.982; C 0.863 2.739 -0.846; C 2.188 3.175 -1.451; C -0.272 3.498 -1.524; N -1.597 3.189 -1.029; C -2.600 3.848 -1.830; C -1.765 3.503 0.372; H 0.871 3.028 0.217; H 2.213 2.924 -2.514; H 2.350 4.249 -1.338; H 3.012 2.648 -0.967; H -0.063 4.582 -1.435; H -0.248 3.252 -2.591; H -2.537 4.949 -1.775; H -3.598 3.553 -1.497; H -2.490 3.558 -2.877; H -1.133 2.867 0.989; H -2.798 3.304 0.665; H -1.546 4.562 0.597; O -0.998 0.265 1.566; C -0.485 -0.116 2.798; C -1.462 -0.999 3.552; C 0.845 -0.844 2.602; N 1.633 -0.180 1.564; C 2.764 -0.997 1.148; C 2.088 1.134 1.993; H -0.307 0.783 3.414; H -1.669 -1.903 2.974; H -2.402 -0.469 3.707; H -1.066 -1.292 4.528; H 1.409 -0.913 3.544; H 0.643 -1.857 2.244; H 3.464 -1.156 1.980; H 2.397 -1.950 0.777; H 3.290 -0.492 0.337; H 2.648 1.601 1.185; H 1.236 1.768 2.234; H 2.734 1.059 2.878"}}, {"species": "Fe(dmap)2", "name": "bis(1-dimethylamino-2-propoxo)iron", "formula": "C10H24FeN2O2", "spin": "quintet", "⟨S²⟩_in_ωB97M-V": 6.015, "spins_tried": ["singlet", "triplet", "quintet"], "electronic_energies_of_other_low_spins_over_this_one_kJ_per_mol": {"triplet": {"ωB97M-V": 13.4, "PBE0-D3(BJ)": 34.5, "r²SCAN-D4": 5.3, "ωB97M(2)": -18.0}, "broken-symmetry singlet (a mixture of spins, with ⟨S²⟩ = 0.89 in ωB97M-V)": {"ωB97M-V": 65.4, "PBE0-D3(BJ)": 82.6, "r²SCAN-D4": 42.5, "ωB97M(2)": 26.9}}, "starts_relaxed": {"by the learned potential": 74, "by DFT, until clearly higher": 5}, "in_PBE0-D3(BJ)": {"bonds_to_the_centre": [{"ligand": "dmap", "count": 2, "binds": "by 2 of its 2 possible donor atoms", "distances_Å": {"Fe–O": 1.872, "Fe–N": 2.219}, "sum_of_those_bonds'_orders": 0.68, "ligand's_intrinsic_charge_e": -0.62}], "angles_degrees": {"N–Fe–N": [122], "N–Fe–O": [83, 104], "O–Fe–O": [166]}, "centre's_charge_e": {"intrinsic": 1.24, "Bader": 1.32}, "centre's_intrinsic_spin_population": 3.68, "dipole_moment_D": 2.97, "highest_filled_level_eV": -5.03, "orbital_gap_eV": 4.71, "zero_point_energy_kJ_per_mol": 904.0, "entropy_at_298_K_J_per_mol_K": 589, "strongest_harmonic_infrared_bands_[cm⁻¹,km/mol]": [[636, 189], [967, 122], [1176, 213], [2906, 172], [2995, 306]], "atoms_Å": "Fe 0.000 0.000 0.000; O -1.399 1.187 0.372; C -2.686 0.777 0.078; C -3.563 1.953 -0.312; C -2.668 -0.253 -1.056; N -1.627 -1.259 -0.832; C -1.283 -1.975 -2.048; C -1.996 -2.203 0.216; H -3.150 0.303 0.964; H -3.590 2.678 0.502; H -3.150 2.450 -1.194; H -4.588 1.641 -0.533; H -3.652 -0.728 -1.192; H -2.414 0.271 -1.982; H -0.999 -1.264 -2.825; H -0.434 -2.630 -1.851; H -2.124 -2.579 -2.418; H -2.225 -1.667 1.137; H -1.158 -2.874 0.405; H -2.874 -2.797 -0.071; O 1.458 -1.171 0.086; C 2.625 -0.793 -0.551; C 3.386 -2.000 -1.069; C 2.311 0.156 -1.712; N 1.352 1.184 -1.302; C 0.705 1.818 -2.438; C 1.966 2.195 -0.449; H 3.294 -0.263 0.153; H 2.768 -2.554 -1.780; H 4.318 -1.713 -1.563; H 3.625 -2.667 -0.239; H 3.224 0.611 -2.125; H 1.836 -0.429 -2.505; H 1.419 2.387 -3.050; H -0.073 2.492 -2.077; H 0.240 1.057 -3.065; H 2.426 1.723 0.418; H 1.197 2.886 -0.101; H 2.738 2.761 -0.990"}}, {"species": "dmap", "name": "1-dimethylamino-2-propoxyl radical", "formula": "C5H12NO", "smiles": "C[C@H]([O])CN(C)C", "spin": "doublet", "⟨S²⟩_in_ωB97M-V": 0.758}], "notes_on_the_results": {"doubts": ["The methods disagree on the spin of Fe(dmap)2: the triplet is lower in ωB97M(2). Every value is for the quintet."]}, "run_times": ["search over shapes, conformers and spins, with the learned potential OrbMol-v2, 3 runs (19 to 58 atoms): 47 to 2,379 s each on 4 vCPUs (AMD EPYC).", "PBE0-D3(BJ) relaxations and vibrations, in the DFT code (58 atoms): 9,444 s on 32 vCPUs (Intel Xeon).", "single points in four functionals, with PBE0's charges and bond orders, in the DFT code, 2 runs (58 atoms): 656 to 970 s each on 32 vCPUs (AMD EPYC, Intel Xeon).", "PBE0-D3(BJ) relaxations and vibrations, in the DFT code (39 atoms): 8,195 s on 16 vCPUs (Intel Xeon).", "single points in four functionals, with PBE0's charges and bond orders, in the DFT code, 3 runs (39 atoms): 997 to 1,581 s each on 16 vCPUs (AMD EPYC, Intel Xeon).", "PBE0-D3(BJ) relaxations and vibrations, in the DFT code (19 atoms): 68 s on 8 vCPUs (AMD EPYC).", "single points in four functionals, with PBE0's charges and bond orders, in the DFT code (19 atoms): 81 s on 8 vCPUs (AMD EPYC).", "PBE0-D3(BJ) single points of the two unrelaxed fragments, in the DFT code (39 atoms): 50 s on 16 vCPUs (AMD EPYC)."]}